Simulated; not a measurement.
{"formula": "In3O4", "space_group": "Fd-3m", "property": "phonon-limited electrical resistivity", "method": {"name": "An attempt at harmonic phonons and their coupling to the electrons by linear response in r²SCAN, without spin–orbit coupling", "program": "dft", "known_error": "In our tests, several metals that have been made had an imaginary phonon in PBEsol, and of the 48 that didn't, three had one in r²SCAN."}, "structure": {"origin_choice": 2, "cell": {"a": 9.265}, "sites": [["In", "8a", 0.125, 0.125, 0.125], ["In", "16d", 0.5, 0.5, 0.5], ["O", "32e", 0.2618, 0.2618, 0.2618]], "relaxed_in": "r²SCAN", "starting_structure": "a calculated one from the Alexandria database"}, "values": {"resistivity_300K_microohm_cm": null}, "ground_state": {"method": "r²SCAN", "program": "dft", "energy_above_hull_meV_per_atom": 117, "magnetic_order": "none"}, "notes_on_the_results": {"notes": ["No value is given. In r²SCAN it has an imaginary harmonic phonon, of 16.1i meV at q = (1, 0, 0) in the reciprocal axes of the cell that is given. The crystal may distort, or be held by its atoms' own motion, or the functional may be wrong. Over the two modes of that frequency, O has 99% of the atoms' mean square displacement. Of the mean square motion between O and its nearest neighbours (In), 45% is along the bonds and the rest across them."]}, "run_times": {"this_property": ["r²SCAN single point, 2 runs (14 atoms): 3 s (4×4×4 k-mesh) and 10 s (432 k-points) on 4 vCPUs.", "r²SCAN relaxation (14 atoms, 6×6×6 k-mesh, 2 steps): 8 s on 4 vCPUs (Intel Xeon 6975P-C).", "r²SCAN DFPT electron–phonon coupling with its ground state, Boltzmann resistivity and Eliashberg equations, stopped early after an imaginary phonon (14 atoms, 6×6×6 k-mesh, 2×2×2 q-mesh): 1.7 min on 60 vCPUs (Intel Xeon).", "Together these used 1.7 vCPU-hours."]}}